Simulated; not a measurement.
{"formula": "CuMgInTe3", "space_group": "Cm", "property": "point defect", "of": {"defect": "Te vacancy", "site": ["Te", "2a", 0.4985, 0, 0.2042]}, "method": {"name": "HSE06 supercell at one k-point, with the atoms held where r²SCAN+rVV10 left them after a search in PBEsol, and corrected for its size", "program": "VASP 6.6.1, with our DFT code for the band gap and the permittivities, and pydefect 0.10.1 for the correction", "known_error": "Seven anion vacancies' levels were 0.5 eV from measured ones on average."}, "notes": ["Charges from +2 to −2 were calculated, in a supercell of 48 atoms whose images lie 10.9 Å apart. There, at one mean-value k-point, away from Γ, VASP relaxed 15 defect structures with PBEsol, and then, with r²SCAN+rVV10, the best at each charge that the defect held. A relaxation stops, often at its first step in the second functional, once it is predicted to gain under 4 meV more in the first or 8 meV in the second, and that gain is counted. One that runs out of steps may have up to 50 meV left. The size correction (after Kumagai and Oba) uses a static permittivity of 10.5 to 11.0 by axis. Of three sites it is on the one that is lowest at a charge of +2, by 0.13 and 0.21 eV in PBEsol. Its other charges were started only there, and on another site its levels may differ.", "The remaining notes are on the crystal's structure and ground state.", "r²SCAN+rVV10 puts Cu's and Ag's filled d levels too high, so such a compound's gap is typically 0.6 to 1.1 eV too narrow, and can close.", "With spin–orbit coupling a gap in r²SCAN+rVV10 is usually too narrow, so it needn't be nearer the real one than the gap without."], "caution": "Some of these results are doubtful; see the notes after them.", "structure": {"cell": {"a": 14.748, "b": 4.443, "c": 6.277, "beta": 115.18}, "sites": [["Cu", "2a", 0, 0, 0], ["Mg", "2a", 0.3384, 0, 0.3245], ["In", "2a", 0.6631, 0, 0.6373], ["Te", "2a", 0.1572, 0, 0.9131], ["Te", "2a", 0.4985, 0, 0.2042], ["Te", "2a", 0.8448, 0, 0.5957]], "relaxed_in": "r²SCAN+rVV10", "starting_structure": "a calculated one, made by putting other elements into a structure from the Materials Project or the Crystallography Open Database and relaxing it with the learned potential PET-OMat"}, "values": {"host_band_gap_eV": 1.42, "stable_charges": [2, 0], "further_charges_may_be_stable": true, "transition_levels": [{"charges": "+2/0", "above_valence_band_eV": 0.21, "below_conduction_band_eV": 1.21}]}, "ground_state": {"method": "r²SCAN+rVV10", "program": "our DFT code", "energy_above_hull_meV_per_atom": 27, "magnetic_order": "none"}, "notes_on_the_results": {"notes": ["VASP then ran HSE06 on five of the defect's structures and on the perfect cell, with the atoms held. Those are the states that were stable in r²SCAN or might become so, and the hybrid hasn't tested any other charge. The valence-band top is the perfect cell's highest level, moved by r²SCAN's step from its k-point to the true top, and the gap of 1.4 eV is HSE06's by our DFT code. These values leave out spin–orbit coupling, which narrows the ground state's gap by 0.12 eV.", "As the Fermi level rises through the gap, the defect's charge seems to go from +2 to 0. (+2/0) lies 0.21 eV above the valence-band top and 1.21 eV below the conduction-band bottom. It takes more than one electron at once (negative U), and there the charge +1 lies 0.51 eV higher. No negative state was found to be stable in the gap (though the crossing (0/−1) lies only 0.16 eV inside the conduction band).", "Counting from the valence-band top, the study from r²SCAN+rVV10's energies, in the same gap, has (+2/0) at 0.08 eV.", "At a charge of +2, its 2 nearest Cu (at first 2.57 Å away) move about 0.7 Å outwards, its nearest Mg (at first 2.77 Å away) moves about 0.6 Å outwards, and its nearest In (at first 2.77 Å away) moves about 0.75 Å outwards. At a charge of 0, its 2 nearest Cu (at first 2.57 Å away) move about 0.6 Å outwards, its nearest Mg (at first 2.77 Å away) moves about 0.3 Å inwards, and its nearest In (at first 2.77 Å away) moves about 0.85 Å inwards.", "That near the valence-band top, and at so high a charge, (+2/0) may not lie in the gap at all, given the error of the correction for the cell's size. Not every starting structure settled in the search for a distortion that traps an electron at a charge of +2, so a lower state at a charge of +1 may have been missed.", "The study in r²SCAN has these doubts, which the hybrid hasn't tested. A separate search, for the crystal's doping limits, found this defect lower, with a formation energy at the valence-band top of 3.18 eV at a charge of −1 and 4.32 eV at −2, though perhaps on another site. So a stable charge or a level may be missing or wrong here."]}, "run_times": {"this_property": ["Our DFT code, r²SCAN single point, 2 runs (6 atoms): 12 s (48 k-points) and 22 s (192 k-points) on 4 vCPUs (AMD EPYC).", "Our DFT code, r²SCAN single point with band energies, 2 runs (6 atoms, 135 k-points): 18 s (bands at 22 k-points) and 35 s (bands at 164 k-points) on 4 vCPUs (AMD EPYC).", "Our DFT code, HSE06 single point with band energies (6 atoms, 72 k-points, bands at 3 k-points): 80 s on 16 vCPUs (AMD EPYC).", "Our DFT code, r²SCAN single point with band energies (6 atoms, 135 k-points, bands at 4 k-points): 12 s on 4 vCPUs (Intel Xeon 6975P-C).", "Our DFT code, r²SCAN DFPT Γ-point phonons, permittivity and Born charges with their ground state (6 atoms, 135 k-points, further k-points of its own for the field's response): 4.6 min on 4 vCPUs (Intel Xeon 6975P-C).", "pydefect, finite-size charge corrections, 26 runs: 1 to 4 s each on 4 vCPUs, summing to 61 s.", "Its runs, timed or not, include those on the perfect crystal, and the semilocal search for the defect's structures."]}}